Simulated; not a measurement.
{"material": "amorphous Ta₅₂Al₂₅La₂₃ oxide", "family": "optical oxide films and glasses", "design": {"base": "Ta", "second": "La", "second_percent": 23, "third": "Al", "third_percent": 25, "fourth": null, "fourth_percent": 0}, "nominal_atomic_percent": {"Al": 8.28, "La": 7.62, "O": 66.89, "Ta": 17.22}, "method": "One cell of this glass, which learned potentials quenched from the melt and DFT then relaxed. One cell's values scatter about the glass's. Springs kept the hot anions from pairing. So fast a quench leaves more disorder than a real glass has, and the composition may really crystallise or unmix. VASP then calculated the cells in r²SCAN+rVV10 at one k-point, without spin. A cell counts as relaxed if no force is over 0.15 eV/Å. A learned potential proposes how the ions follow a strain or a field, and directions in which it slides are pinned. That can leave one cell's modulus a fifth too high. The moduli are Voigt's averages, an upper bound. Neighbours are counted within 1.32 times the cation's usual distance to its three nearest anions, and their means are over the cations. The mean bond length averages each kind of bond's median. The formation energy is from the elements' crystals and molecules, whose runs had their own cutoff and k-meshes, with no correction. The electrons' responses are plain r²SCAN's. The spectrum is of independent electrons on a finer mesh, with the empty bands raised by HSE06's shift. Tauc's line is fitted where α is 30,000 to 200,000 per cm, and no gap is given where it ends well below the cells' lowest transitions. The index is at 633 nm, from ε∞ in a finite field, with that spectrum's dispersion.", "check_against_measurements": {"summary": "Against measurements on dense films and bulk glasses of oxides and oxynitrides, this method's mean error, and its root-mean-square error in a change, were: density 1% low and 5% (45 cases); Young's modulus 18% low and 21% (29 cases); index 1% high and 3% (34 cases); dielectric constant κ 3% low and 37% (76 cases); Tauc gap 13% low and 23% (31 cases, and 1 with no value). Over amorphous materials of all sorts, they were 1% high and 2% for 50 bond lengths, and 1% high and 13% for 53 coordination numbers. No formation energy or thermal conductivity was compared.", "properties": {"density": {"bar": "met", "least_change_taken_as_resolved": "12%"}, "Young's modulus": {"bar": "missed, with an error in a change of 21% (23% among films), against a bar of 11% and 64% for predicting no change", "least_change_taken_as_resolved": "26%"}, "refractive index": {"bar": "missed, with an error in a change of 4.1% among films, against a bar of 3.5% and 19% for predicting no change", "least_change_taken_as_resolved": "7%"}, "dielectric constant κ": {"bar": "missed, with an error in a change of 37% (45% among films), against a bar of 15% and 90% for predicting no change", "least_change_taken_as_resolved": "57%"}, "Tauc gap": {"bar": "missed, with an error in a change of 23%, against a bar of 9% and 39% for predicting no change", "least_change_taken_as_resolved": "26%"}, "mean bond length": {"bar": "missed, with an error in a change of 2.7% among films, against a bar of 2% and 22% for predicting no change", "least_change_taken_as_resolved": "4%"}, "mean coordination number": {"bar": "missed, with an error in a change of 13% (15% among films), against a bar of 10% and 69% for predicting no change", "least_change_taken_as_resolved": "17%"}}}, "atoms_in_the_cell": {"Al": 8, "La": 8, "O": 69, "Ta": 18}, "density_g_per_cm3": 6.638, "youngs_modulus_gpa": 92.128, "mean_coordination": 5.765, "mean_bond_length_angstrom": 2.109, "formation_energy_ev_per_atom": -3.25, "static_dielectric_constant": 16.186, "refractive_index": 1.98, "tauc_gap_ev": 5.121, "bulk_modulus_gpa": 71.702, "shear_modulus_gpa": 35.824, "electronic_dielectric_constant": 3.792, "hse06_gap_between_levels_at_gamma_ev": 4.825, "failures": [], "structure_from_the_learned_potential": {"cubic_cell_side_angstrom": 11.397, "positions_angstrom": {"Al": [[3.974, 5.031, 10.972], [1.985, 6.957, 4.175], [7.566, 6.435, 5.65], [5.318, 9.515, 10.424], [0.63, 8.925, 9.023], [5.222, 9.344, 7.529], [2.844, 8.222, 6.925], [2.849, 3.48, 8.797]], "La": [[11.124, 9.598, 5.698], [9.568, 1.686, 1.434], [2.83, 0.098, 8.43], [0.377, 6.364, 0.836], [7.591, 6.193, 0.951], [4.382, 0.072, 1.364], [8.461, 3.792, 8.923], [7.59, 11.253, 4.547]], "O": [[7.186, 5.592, 9.91], [10.335, 2.626, 8.837], [3.979, 10.063, 6.487], [0.258, 7.61, 4.42], [3.583, 0.252, 3.892], [6.922, 9.22, 7.182], [3.015, 6.302, 0.317], [10.625, 8.539, 1.011], [5.256, 4.269, 3.082], [1.456, 7.102, 6.95], [0.188, 1.58, 0.035], [4.919, 10.358, 8.931], [6.249, 10.799, 11.178], [8.42, 2.018, 3.962], [1.027, 5.619, 3.258], [5.768, 1.539, 2.579], [2.983, 0.606, 10.755], [9.476, 9.655, 3.839], [3.863, 9.228, 2.744], [0.286, 7.383, 9.833], [0.906, 10.005, 10.395], [5.652, 1.938, 0.007], [11.134, 5.256, 5.848], [5.884, 7.98, 9.891], [7.771, 3.598, 1.568], [10.543, 10.914, 1.294], [9.107, 10.613, 6.446], [2.013, 4.956, 8.417], [8.134, 11.21, 2.122], [1.02, 11.249, 4.684], [1.75, 10.972, 1.945], [8.432, 8.187, 9.271], [4.464, 7.723, 7.563], [6.522, 2.117, 8.668], [5.5, 7.157, 1.363], [2.763, 8.39, 5.085], [2.725, 1.892, 1.63], [9.051, 7.393, 5.334], [1.363, 3.219, 6.66], [9.725, 5.653, 8.152], [6.927, 6.143, 7.253], [2.777, 5.562, 5.298], [5.052, 4.101, 5.799], [2.972, 3.631, 10.595], [4.018, 9.217, 0.15], [4.539, 5.299, 9.282], [10.48, 8.978, 8.104], [0.794, 3.916, 1.21], [7.92, 8.394, 1.454], [7.653, 3.194, 6.57], [5.355, 4.556, 0.496], [6.036, 6.542, 4.718], [10.363, 4.017, 3.768], [2.105, 2.809, 3.974], [7.997, 11.102, 9.109], [0.079, 1.796, 2.867], [1.696, 8.274, 1.433], [1.976, 9.321, 8.01], [10.278, 2.284, 6.114], [1.645, 2.162, 9.058], [3.508, 6.616, 3.199], [8.308, 1.871, 10.77], [9.675, 5.978, 10.955], [8.432, 5.091, 4.865], [5.83, 9.808, 4.461], [5.801, 1.119, 5.929], [0.553, 0.256, 7.466], [4.043, 2.532, 7.875], [9.759, 6.34, 2.53]], "Ta": [[4.027, 9.917, 4.504], [8.521, 9.738, 8.022], [9.024, 3.247, 5.137], [6.004, 3.122, 1.62], [1.437, 5.229, 6.66], [0.689, 9.819, 0.834], [0.739, 3.715, 3.05], [5.922, 6.469, 8.821], [10.237, 6.243, 4.32], [9.862, 6.961, 9.382], [4.651, 5.382, 4.391], [1.92, 2.064, 11.314], [1.743, 0.914, 3.393], [5.705, 2.62, 6.87], [6.829, 0.994, 10.208], [3.804, 7.733, 1.413], [9.164, 9.618, 2.012], [0.174, 2.056, 7.595]]}}, "structure_relaxed_by_dft": {"cubic_cell_side_angstrom": 11.248, "positions_angstrom": {"Al": [[3.828, 5.019, 10.723], [1.812, 6.89, 4.235], [7.359, 6.272, 5.486], [5.407, 9.304, 10.368], [0.707, 8.948, 8.982], [5.149, 9.283, 7.361], [2.742, 7.896, 6.976], [2.58, 3.366, 8.471]], "La": [[11.049, 9.549, 5.546], [9.399, 1.787, 1.583], [2.919, 0.054, 8.485], [0.337, 6.36, 0.768], [7.368, 6.206, 0.771], [4.45, 0.037, 1.407], [8.445, 3.682, 8.785], [7.372, 11.095, 4.458]], "O": [[7.079, 5.287, 9.742], [10.032, 2.118, 8.662], [3.938, 10.18, 6.468], [0.119, 7.53, 4.445], [3.773, 0.438, 3.785], [6.82, 9.133, 6.951], [2.899, 6.266, 0.308], [10.425, 8.563, 0.818], [4.984, 4.191, 3.076], [1.101, 7.098, 6.965], [0.204, 1.658, 0.139], [5.024, 10.166, 8.881], [6.251, 10.633, 11.134], [8.43, 1.937, 3.939], [0.766, 5.682, 3.182], [5.879, 1.549, 2.59], [3.05, 0.648, 10.733], [9.27, 9.462, 3.777], [3.63, 9.141, 2.787], [0.415, 7.393, 9.773], [0.902, 10.133, 10.242], [5.599, 1.918, 0.016], [10.792, 4.786, 5.425], [6.064, 7.771, 9.95], [7.597, 3.715, 1.536], [10.437, 10.869, 1.493], [9.041, 10.508, 6.365], [2.008, 5.04, 8.331], [7.984, 11.104, 2.085], [1.512, 10.911, 4.609], [1.809, 10.983, 1.889], [8.334, 7.636, 8.576], [4.475, 7.628, 7.449], [6.523, 2.097, 8.565], [5.374, 7.04, 1.606], [2.627, 8.278, 5.199], [2.858, 1.992, 1.709], [8.855, 7.225, 5.277], [1.37, 3.206, 6.869], [10.384, 5.32, 7.894], [6.89, 5.803, 7.1], [2.442, 5.546, 5.39], [4.871, 4.047, 5.81], [2.857, 3.611, 10.31], [4.035, 9.056, 0.173], [4.493, 5.393, 9.119], [10.402, 8.863, 8.095], [0.991, 3.904, 1.229], [7.7, 8.416, 1.218], [7.672, 3.15, 6.443], [5.168, 4.543, 0.461], [5.772, 6.433, 4.694], [10.045, 3.93, 3.28], [2.136, 2.931, 4.04], [7.931, 10.793, 9.072], [0.182, 1.787, 2.964], [1.589, 8.26, 1.435], [2.192, 9.073, 8.139], [10.337, 2.172, 5.923], [1.519, 1.999, 9.016], [3.252, 6.512, 3.218], [8.254, 1.856, 10.683], [9.592, 5.899, 10.503], [8.215, 4.996, 4.578], [5.578, 9.669, 4.428], [5.762, 1.121, 5.87], [0.647, 0.018, 7.309], [3.965, 2.424, 7.805], [9.479, 6.441, 2.33]], "Ta": [[3.766, 9.912, 4.534], [8.427, 9.536, 7.841], [9.045, 3.248, 5.034], [5.856, 3.146, 1.617], [0.994, 5.211, 6.768], [0.679, 9.85, 0.829], [0.721, 3.74, 3.051], [5.977, 6.383, 8.666], [9.965, 6.139, 4.086], [10.026, 6.823, 8.958], [4.374, 5.278, 4.405], [1.948, 2.119, 11.245], [1.933, 1.039, 3.373], [5.64, 2.607, 6.825], [6.792, 0.946, 10.114], [3.686, 7.649, 1.481], [8.998, 9.506, 1.937], [0.148, 1.79, 7.509]]}}, "run_times": ["melt and quench on the learned potential PET-MAD-S 1.6 (with VASP's single points, to correct its pressure), 6 runs (97 to 103 atoms): 9,987 to 12,573 s each on 4 vCPUs (AMD EPYC).", "r²SCAN+rVV10 relaxation in VASP, 6 runs (97 to 103 atoms): 736 to 4,932 s each on 16 vCPUs (AMD EPYC).", "r²SCAN response to a field in VASP, 4 runs (97 to 103 atoms): 1,319 to 4,199 s each on 16 vCPUs (AMD EPYC, Intel Xeon).", "r²SCAN response to a field in VASP (again, by damped steps, as the Born charges had missed their sum rule) (97 atoms): 3,739 s on 16 vCPUs (AMD EPYC).", "r²SCAN+rVV10 force constants in VASP, 4 runs (97 to 103 atoms): 687 to 976 s each on 16 vCPUs (AMD EPYC, Intel Xeon).", "r²SCAN+rVV10 elastic constants in VASP, 6 runs (97 to 103 atoms): 1,034 to 3,393 s each on 16 vCPUs (AMD EPYC, Intel Xeon).", "HSE06 levels in VASP, 4 runs (97 to 103 atoms): 215 to 489 s each on 16 vCPUs (AMD EPYC, Intel Xeon).", "r²SCAN optical spectrum in VASP, 4 runs (97 to 103 atoms): 579 to 1,358 s each on 16 vCPUs (AMD EPYC, Intel Xeon)."]}